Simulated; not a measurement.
{"formula": "La2RhPdAu", "space_group": "P2_1/m", "property": "Mössbauer parameters", "of": {"nucleus": "197Au"}, "method": {"name": "r²SCAN", "program": "dft", "known_error": "Those of linear gold(I) were 11 to 38% too small, and those of square-planar gold(III) up to 1.9 mm/s off, most of all where the measured one is near zero."}, "notes": ["Spin–orbit coupling is left out, which can move the gradients at and beside Au. In our tests it moved some heavy elements' by next to nothing, and Bi's in Bi₂Se₃ by over half.", "The line was fitted to shifts from −1.47 to +2.45 mm/s, so one outside that range may be further off."], "caution": "The crystal's structure or ground state is in some doubt; see the notes after the results.", "structure": {"cell": {"a": 7.502, "b": 4.363, "c": 8.113, "beta": 112.42}, "sites": [["La", "2e", 0.1791, 0.25, 0.3676], ["La", "2e", 0.2692, 0.25, 0.9536], ["Rh", "2e", 0.8814, 0.25, 0.8978], ["Pd", "2e", 0.5097, 0.25, 0.7238], ["Au", "2e", 0.7295, 0.25, 0.3275]], "relaxed_in": "r²SCAN", "starting_structure": "a calculated one from the Alexandria database"}, "values": {"sites": {"Au": {"isomer_shift_mm_per_s": null, "quadrupole_splitting_mm_per_s": 2.55, "Vzz_1e21_V_per_m2": 23.9, "asymmetry": 0.14, "Vzz_axis": "at 87° to its shortest bond (to Pd)"}}}, "ground_state": {"method": "r²SCAN", "program": "dft", "energy_above_hull_meV_per_atom": 103, "magnetic_order": "none"}, "notes_on_the_results": {"notes": ["The parameters are for atoms at rest. Velocities are for the γ ray of 77.3 keV. The splitting has the sign of eQVzz, for the ground level's tabulated quadrupole moment Q of +547 mb (Stone, IAEA, INDC(NDS)-0833, 2021).", "At Au the isomer shift comes out as +7.01 mm/s.", "By Löwdin's projections in the DFT code, Au's d orbitals hold 9.64 electrons, and dxy + dx²−y² − (dxz + dyz)/2 − dz² is 0.00, with z along the axis of Vzz. These counts move charge from anions to cations, so they compare only between sites with like neighbours, and to about 0.03 electron. A positive imbalance makes Vzz more positive, but uneven p orbitals, which aren't counted, often outweigh it.", "The isomer shift is against a source in Pt, from the density at the nucleus by a straight line that is fitted to the measured shifts of 12 sites. It misses those by nearly a fifth of their range, so the shift isn't given as a value.", "The remaining notes are on the crystal's structure and ground state.", "Started from a learned potential's guess instead, DFT relaxes the crystal into another form, with space group P2_1/m and 23.64 Å³ per atom, which is 9 meV per atom lower, and which the energy above the hull doesn't count."]}, "run_times": {"this_property": ["r²SCAN single point with electric field gradients (10 atoms, 1,600 k-points): 1.9 min on 16 vCPUs (Intel Xeon).", "r²SCAN single point with electric field gradients on a coarser k-mesh as a check (10 atoms, 768 k-points): 2.2 min on 4 vCPUs (Intel Xeon).", "r²SCAN single point (10 atoms, 360 k-points): 34 s on 16 vCPUs (Intel Xeon).", "Together these used 48 vCPU-minutes."]}}